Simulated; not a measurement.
{"formula": "Rb3ZnBr5", "space_group": "Pnma", "property": "orbital make-up of the electronic states", "method": {"name": "r²SCAN+rVV10, with Löwdin's projections of the states", "program": "our DFT code", "known_error": "In our tests on 61 crystals, our DFT code and VASP agreed within 0.05 eV on a centre and 1 point on a share nine times in ten, but another choice of orbitals often changes a share by 10 to 60% of itself, and typically moves a centre by 0.1 eV, or by 0.3 for an early metal's d and 0.7 for a metal's p."}, "notes": ["Our DFT code projects the states on free atoms' orbitals, made orthogonal by Löwdin's method, and our own script averages over energy, so counts and shares are approximate.", "A shell's centre is the mean energy of the middle 80% of its filled states, over all its element's atoms, and its marks are the means around their 10% and 90% points. Its count includes its share of the bonds, so a formally empty shell has one too.", "In our tests against measurement (in arXiv:1505.05245 and arXiv:2007.11150), r²SCAN put the d states of Zn and Cd 1.6 to 3.2 eV too high.", "Energies are from the valence-band top, and states are counted down to −17 eV. A shell may have gaps between its marks, so its centre is a mean and needn't be a level. Weight in a distant band can pull a mark far out, and the centre too.", "The shares of the highest filled and the lowest empty state are means over any states that are degenerate with them. Those within 0.3 eV can differ, since a flatter band nearby can outweigh that state.", "These states are calculated without spin–orbit coupling, which would split Br 4p and Rb 4p.", "The remaining notes are on the crystal's structure and ground state.", "The gap of a halide in r²SCAN+rVV10 is typically 25 to 35% too narrow, by our tests."], "caution": "Some of these results are doubtful; see the notes after them.", "values": {"filled_shells": {"Rb 4p": {"electrons_per_atom": 6.0, "centre_eV": -9.22, "lower_mark_eV": -9.3, "upper_mark_eV": -9.1}, "Zn 3d": {"electrons_per_atom": 10.0, "centre_eV": -5.53, "lower_mark_eV": -5.6, "upper_mark_eV": -4.9}, "Br 4p": {"electrons_per_atom": 5.7, "centre_eV": -1.14, "lower_mark_eV": -2.8, "upper_mark_eV": -0.3}}, "shares_within_0.3_eV_of_the_valence_band_top_percent": {"Br 4p": 98, "the rest": 2}, "shares_within_0.3_eV_of_the_conduction_band_bottom_percent": {"Br 4p": 12, "the rest": 88}, "shares_of_the_highest_filled_state_percent": {"Br 4p": 98, "Zn 3d": 1, "the rest": 2}, "shares_of_the_lowest_empty_state_percent": {"Br 4p": 8, "the rest": 92}}, "structure": {"cell": {"a": 8.946, "b": 10.442, "c": 13.182}, "sites": [["Rb", "4c", 0.0844, 0.25, 0.0473], ["Rb", "8d", 0.0825, 0.0168, 0.3281], ["Zn", "4c", 0.1898, 0.25, 0.607], ["Br", "4c", 0.1339, 0.25, 0.7849], ["Br", "4c", 0.3299, 0.25, 0.2658], ["Br", "4c", 0.4614, 0.25, 0.9904], ["Br", "8d", 0.1874, 0.5547, 0.0632]], "relaxed_in": "r²SCAN+rVV10", "starting_structure": "a calculated one from the Materials Project"}, "ground_state": {"method": "r²SCAN+rVV10", "program": "our DFT code", "energy_above_hull_meV_per_atom": 0, "magnetic_order": "none"}, "notes_on_the_results": {"notes": ["The highest energy at which Rb 4p holds most of the states is −9.08 eV, and the next band begins 3.45 eV above that.", "The rest of the states lies in shells that aren't named, such as most elements' outer s, or in no orbital, as between the atoms. At the conduction-band bottom it is so large that the named shells are a poor description. Most metals' empty p shells aren't projected on, so their neighbours' counts and shares take in part of that weight."]}, "run_times": {"this_property": ["Our DFT code, r²SCAN+rVV10 single point with density of states (36 atoms, 3×3×3 k-mesh, 210-point k-mesh for the density of states): 2.1 min on 16 vCPUs (AMD EPYC)."]}}